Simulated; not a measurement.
{"formula": "La2Pt2Ag", "space_group": "P4/mbm", "property": "optical response and colour of a metal", "method": {"name": "r²SCAN", "program": "dft", "known_error": "In our tests on 21 metals, its reflectance near 633 nm missed the measured one by 4 percentage points in the median, but by 19 to 28 in copper, TiN and AuAl₂, and in an earlier test by 38 in VN."}, "notes": ["The spectrum is that of independent particles, without local fields or spin–orbit coupling. The free electrons' damping isn't calculated, but taken as 0.1 eV. The transitions between bands are smeared by 0.1 eV, and their lifetimes, which would smooth peaks and dips, are left out.", "A reflectance is a flat surface's at normal incidence, and the colour is that of its mirror reflection in daylight. They and ε are means over polarisations. The film is free-standing and has that mean ε, and the sunlight is AM1.5G. The sphere is far smaller than the wavelength, and a value for a range is a mean over photon energy. The dip is the lowest clear local minimum from 390 to 750 nm, and its place is only rough.", "r²SCAN puts the filled d bands of Ag too high, so any transitions from them begin too low, in a true metal by some tenths of an eV. r²SCAN misplaces the f levels of La, so the transitions from or to them are unreliable.", "The lowest plasmon is taken as the first energy at which ε₁ rises through zero with an ε₂ under 2, or under 5 if that zero is sharp. The strongest peak of energy loss can lie far higher. Over 8 eV ε₁ often grazes zero, so the plasmon can be many eV wide, and another zero could have counted. Its energy hasn't been tested against measurement."], "values": {"unscreened_plasma_energy_of_free_electrons_eV": 3.43, "least_unscreened_plasma_energy_over_polarisations_eV": 3.38, "polarisation_of_plasmon_and_onset": "none, as they are those of the mean ε", "lowest_plasmon_eV": 11.12, "interband_onset_eV": null, "reflectance_percent": {"450 nm": 44, "550 nm": 40, "633 nm": 47, "650 nm": 50}, "permittivity_at_633_nm": {"ε1": -1.3, "ε2": 11}, "dip_in_reflectance": {"wavelength_nm": 530, "reflectance_percent": 39}, "interband_ε2": {"0.5 eV": 59, "0.75 eV": 35, "1 eV": 38, "1.25 eV": 27, "1.5 eV": 18, "2 eV": 11, "3 eV": 13, "5 eV": 8.3}, "plasmonic_quality_−ε1/ε2_at_633_nm": 0.12, "colour_CIELAB": {"L*": 71, "a*": 6, "b*": -3, "C*": 7}, "sunlight_absorbed_by_an_opaque_piece_percent": 45, "daylight_through_a_10_nm_film_percent": 38, "width_of_hyperbolic_range_eV": 0.0, "absorption_of_a_small_sphere_in_water_um2_per_um3": {"400 to 700 nm": 18, "700 to 1350 nm": 6.4}, "mean_interband_ε2_from_800_to_2500_nm": 33}, "structure": {"cell": {"a": 7.889, "c": 3.896}, "sites": [["La", "4g", 0.1706, 0.6706, 0], ["Pt", "4h", 0.368, 0.868, 0.5], ["Ag", "2b", 0, 0, 0.5]], "relaxed_in": "r²SCAN", "starting_structure": "a calculated one from the Alexandria database"}, "ground_state": {"method": "r²SCAN", "program": "dft", "energy_above_hull_meV_per_atom": 20, "magnetic_order": "none"}, "notes_on_the_results": {"notes": ["The free electrons' plasma energy is 3.43 eV (3.4 across c and 3.5 along c). The mean ε₁ first rises through zero at 2.03 eV, but with an ε₂ of 11 that is too damped to count as a plasmon. The lowest zero that is sharp, or has little loss, is the plasmon at 11.12 eV.", "Up to 8 eV, the mean ε₂ of the transitions between bands has a local peak of 13 at 2.8 eV. It is already over 1 at 0.3 eV, the lowest energy that is looked at, so no onset is given. A clear window, in which it stays under 1 just above the plasmon, is looked for only where the plasmon lies under 5 eV.", "At 633 nm, by axis, ε is −3.1 + 11i across c and 2.1 + 11i along c. Depending on the polarisation, it reflects 50% across c and 41% along c, a contrast of 9 points.", "Between 0.5 and 5 eV, a small sphere of it in water absorbs with its most prominent peak at 1.99 eV, where its cross-section for each volume is 18 μm² per μm³ and ε is −2.3 + 11i for the polarisation that absorbs most. By 5 eV that cross-section has risen further, to 58. The sphere's plasmon needs ε₁ near −3.5 and a small ε₂.", "From 2.84 eV to 4.20 eV, ε₁ is negative for one polarisation and positive for another, and that is the widest of several such stretches. But to count as hyperbolic it has to be larger in size than ε₂ in both, and no such range is 0.05 eV wide. Within that stretch it comes nearest at 3.36 eV, where ε is −1.3 + 9.8i across c and 2.1 + 14i along c."]}, "run_times": {"this_property": ["r²SCAN single point with independent-particle optics (10 atoms, 252 k-points, 63-point k-mesh for the optics, 216 bands, k·p interpolation between the k-points): 2.5 min on 4 vCPUs (AMD EPYC)."]}}